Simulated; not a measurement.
{"material": "perovskite SrTiO₃, as a (001) film at −3% biaxial strain", "wanted": "its permittivity, soft modes and gap, as a capacitor's dielectric", "series": ["perovskite SrTiO₃, as a (hkl) film at −3% biaxial strain: the film's plane changes", "perovskite SrTiO₃, as a (001) film under biaxial strain: the strain changes", "perovskite ATiO₃, as a (001) film at −3% biaxial strain: A changes", "perovskite SrMO₃, as a (001) film at −3% biaxial strain: M changes"], "method": "Plane-wave PAW DFT in VASP 6.6.1 (a patched build, r10), at 0 K and without spin, in a neutral periodic cell, Sr₄Ti₄O₁₂. It has a cutoff of 600 eV, mostly the GW potentials, a correction for Pulay stress, and 16 k-points, moved a quarter of a step off Γ. The learned potential PET-MAD searched for distortions from 34 shaken starts, in 2 orientations, and PBEsol relaxed its lowest 3 minima and went on from the lowest. Each functional relaxed the atoms and the lattice itself, and went on downhill wherever a vibration at Γ was unstable, alone or with a strain, whose stiffness was taken from the learned potential. So only distortions with this cell's period were tried. The film is a bulk cell with no surfaces, which can stretch and shear out of its plane. Its strain is counted from the stress-free cell's lattice in the same functional, made cubic at its own volume, and is positive in tension. Force constants are by central differences: along all 57 directions in PBEsol, and along the soft and polar ones (14 in r²SCAN+rVV10 and 14 in the LDA) in the others, with PBEsol's between the rest. Optical permittivities and Born charges are by perturbation theory, which VASP doesn't have for meta-GGAs. So each permittivity that is labelled r²SCAN+rVV10 has that functional's structure and forces, but PBEsol's optical part and Born charges on that structure. For fields of 1 MV/cm, the atoms are relaxed at fixed strain under the field's forces on their zero-field Born charges, with the symmetry that the field leaves. Gaps are on a finer mesh through Γ. A hybrid's is for the r²SCAN+rVV10 structure, as PBEsol's gap there plus the hybrid's change from it on a coarse mesh. The dielectric-dependent hybrid is PBE0 with its share of exact exchange set to 1 over PBEsol's mean optical permittivity there.", "definitions": "Permittivities are relative and at fixed strain, for one domain with classical ions at 0 K, and have no part from moving walls, hopping defects or carriers. a, b and c are the conventional axes of the ideal perovskite structure, as this cell deforms them. Where it shears them, values along a, b and c are along the three perpendicular directions that lie nearest to them. A mean is a third of the trace. A numerical range is for every force constant being 0.1 eV/Å² stiffer or softer, and a permittivity is given as over a value where a direction that carries a dipole is too flat to resolve. The permittivity between two fields is the change in electric displacement over the change in field, each applied to the relaxed cell. An axis's soft mode is the lowest transverse vibration that gives at least a tenth of the ions' permittivity along it, or else the one that gives most. Where several give about a tenth, a slight change in the forces can change which that is. Even with no strain, a film's plane can split equal vibrations, and so their share. A negative frequency is an imaginary one. A polar distortion is one that allows a polarisation which the ions on their ideal sites wouldn't, and may be only a dopant's off-centring. Shifts are from the nearest ideal sites, less the anions' mean shift. Their polarisation has no part from the electrons, and includes that of the atoms that move around a dopant or vacancy, which isn't ferroelectricity. Space groups hold within 0.012 Å, and coordinations are Hoppe's effective ones. A cell's framework is the bonds of the cations on Ti's sites, up to 1.3 times each one's mean length. The cell counts as its phase while it keeps most of the ideal framework's bonds, gains few others, and keeps roughly its shape, so it may be tilted, distorted, or rebuilt around a dopant.", "known_errors": ["Against measurements, where the first method is judged by marks that were set beforehand. In these checks alone, a cell with any polar distortion counts as having a 1/ε of 0, since none of the measured crystals is ferroelectric.", "1/ε of titanates and KTaO₃ at room temperature, in r²SCAN+rVV10, PBEsol and the LDA: 5 values are off by a mean 46%, 61% and 32%, or with signs −43%, −61% and −12% (mark 20%). That misses. Scored again afterwards, with each polar cell's own permittivity: 5 values are off by a mean 36%, 42% and 32%, or with signs −33%, −41% and −12%.", "1/ε of rutile, titanates and BaZrO₃ under 50 K, in r²SCAN+rVV10, PBEsol and the LDA: 6 values are off by a mean 32%, 49% and 31%, or with signs −27%, −49% and −2.7% (mark 20%). That misses.", "1/ε between undoped oxides or their axes, in r²SCAN+rVV10, PBEsol and the LDA: 20 changes are off by 23%, 24% and 26% of their mean size (mark 50%); the sign is right in 20, 20 and 20 of 20 (mark 80%). That passes. Scored again afterwards, with each polar cell's own permittivity: 20 changes are off by 24%, 26% and 26% of their mean size; the sign is right in 20, 19 and 20 of 20.", "Whether a crystal, alloy or strained film is ferroelectric when cold, in r²SCAN+rVV10, PBEsol and the LDA: it's right in 17, 15 and 17 of 19 (mark 80%). That passes.", "Anatase's soft mode under strain, with no measurement on strained rutile, in r²SCAN+rVV10, PBEsol and the LDA: 3 changes are off by 113%, 121% and 62% of their mean size (mark 50%); the sign is right in 3, 3 and 3 of 3 (mark 100%). That misses.", "SrTiO₃'s permittivity between ±1 MV/cm at room temperature, from a fit that is probably extrapolated, and which of two directions in rutile a field lowers more, in r²SCAN+rVV10, PBEsol and the LDA: 1 value is off by 39%, 54% and 17%, or with signs 39%, 54% and 17% (mark 30%); the sign is right in 1, 1 and 1 of 1 (mark 100%). That misses.", "Undoped oxides' soft modes at room temperature, in r²SCAN+rVV10, PBEsol and the LDA: 11 values are off by a mean 17%, 27% and 15%, or with signs −14%, −27% and −9% (mark 15%). That misses.", "Lattice constants from rutile to RuO₂, IrO₂ and SnO₂, in r²SCAN+rVV10, PBEsol and the LDA: 6 changes are off by 10%, 17% and 16% of their mean size (mark 20%); the sign is right in 6, 6 and 6 of 6 (mark 100%). That passes.", "Undoped oxides' lattice constants at room temperature, in r²SCAN+rVV10, PBEsol and the LDA: 12 values are off by a mean 0.2%, 0.3% and 1.2%, or with signs −0.2%, −0.3% and −1.2% (mark 0.5%). That passes.", "Undoped oxides' optical permittivity, which for the first method is PBEsol's on its structure, in r²SCAN+rVV10, PBEsol and the LDA: 7 values are off by a mean 15%, 16% and 15%, or with signs 15%, 16% and 15% (mark 10%). That misses.", "Undoped oxides' gaps, mostly optical ones, in HSE06, the dielectric-dependent hybrid, r²SCAN+rVV10, PBEsol and the LDA: 18 values are off by a mean 8%, 6%, 29%, 42% and 40%, or with signs −2.6%, 3.0%, −29%, −42% and −40% (mark 10%); 11 changes are off by 38%, 20%, 38%, 48% and 43% of their mean size (mark 50%); the sign is right in 10, 11, 10, 9 and 10 of 11 (mark 80%). That passes.", "Undoped SrTiO₃ is slightly ferroelectric here in r²SCAN+rVV10 and PBEsol, but not in the LDA, so a change that undoes this can raise its permittivity. The real crystal isn't polar even when cold, because of its ions' quantum motion, which is left out here.", "A ferroelectric cell's permittivity is that of one frozen domain. So a dopant or strain that makes it more polar can lower it here, and yet raise it at room temperature, by bringing the Curie point nearer. No such permittivity has a check against measurements.", "A finer k-mesh moved a soft mode's force constant by up to 0.1 eV/Å² in rutile, anatase and SrTiO₃, which is about 3% of a permittivity of 100, and 30% of one of 1,000. Equivalent axes can differ by as much. Four cases were repeated whole on finer meshes, which moved their gaps by under 1%.", "In the first 63 repeats in Quantum ESPRESSO, with other potentials, PBEsol's 1/ε differed by a median 3%. Soft crystals differed more: KTaO₃'s permittivity was about 330 here and 2,500 there, and BaO's 109 and 75.", "The learned potential slightly favours polar forms. Of the first 135 cells that were searched again from another seed, two ended lower, by 1 and 4 meV per formula unit. "], "doubts": ["Some of these results are doubtful; see the notes after them."], "static_permittivity_normal_to_the_film": {"r²SCAN+rVV10": 37.0, "PBEsol": 36.7, "LDA": 47.9}, "static_permittivity_along_a_b_c": {"r²SCAN+rVV10": [70.6, 70.6, 37.0], "PBEsol": [80.7, 80.7, 36.7], "LDA": [67.4, 67.4, 47.9]}, "mean_static_permittivity": {"r²SCAN+rVV10": 59.4, "PBEsol": 66.1, "LDA": 60.9}, "optical_permittivity_along_a_b_c": {"PBEsol on the r²SCAN+rVV10 structure": [6.17, 6.17, 5.51], "PBEsol": [6.17, 6.17, 5.51], "LDA": [6.26, 6.26, 5.72]}, "normal to the film": {"static_permittivity's_numerical_range": {"r²SCAN+rVV10": [36.3, 37.7], "PBEsol": [36.0, 37.5], "LDA": [47.0, 49.0]}, "permittivity_between_fields_of_±1_MV_per_cm": {"r²SCAN+rVV10": 37.4, "PBEsol": 36.8, "LDA": 50.6}, "polarisation_gained_in_each_field_uC_per_cm2": {"r²SCAN+rVV10": [2.98, 3.46], "PBEsol": [2.98, 3.36], "LDA": [3.72, 5.06]}, "energy_stored_in_each_field_J_per_cm3": {"r²SCAN+rVV10": [1.46, 1.77], "PBEsol": [1.47, 1.71], "LDA": [1.8, 2.72]}}, "soft_mode_along_a_b_c_per_cm": {"r²SCAN+rVV10": [184, 184, 154], "PBEsol": [107, 107, 154], "LDA": [186, 186, 175]}, "its_share_of_the_ions'_permittivity": {"r²SCAN+rVV10": [0.3, 0.3, 0.33], "PBEsol": [0.14, 0.14, 0.37], "LDA": [0.24, 0.24, 0.45]}, "the_cell's_lowest_and_highest_optical_vibration_per_cm": {"PBEsol": [107, 846]}, "gap_eV": {"r²SCAN+rVV10": 2.67, "PBEsol": 2.29, "LDA": 2.33, "HSE06": 3.83, "dielectric-dependent hybrid": 3.81}, "dielectric-dependent_hybrid's_share_of_exact_exchange": 0.168, "space_group": {"r²SCAN+rVV10": "I4cm, with a polar distortion", "PBEsol": "I4cm, with a polar distortion", "LDA": "I4cm, with a polar distortion"}, "a_b_c_A": {"r²SCAN+rVV10": [3.78, 3.78, 4.037], "PBEsol": [3.776, 3.776, 4.033], "LDA": [3.738, 3.738, 3.983]}, "angles_deg": {"r²SCAN+rVV10": [90.0, 90.0, 90.0], "PBEsol": [90.0, 90.0, 90.0], "LDA": [90.0, 90.0, 90.0]}, "volume_per_formula_unit_A3": {"r²SCAN+rVV10": 57.7, "PBEsol": 57.5, "LDA": 55.66}, "mean_polar_shift_of_Ti_along_a_b_c_A": {"r²SCAN+rVV10": [0.0, 0.0, 0.143], "PBEsol": [0.0, 0.0, 0.146], "LDA": [0.0, 0.0, 0.116]}, "polarisation_of_the_ions'_shifts_by_formal_charges_uC_per_cm2": {"r²SCAN+rVV10": 20.6, "PBEsol": 21.0, "LDA": 17.0}, "mean_angle_at_the_anions_that_join_octahedra_deg": {"r²SCAN+rVV10": 167.8, "PBEsol": 167.0, "LDA": 166.6}, "as_a_film": {"normal_along_a_b_c": [0.0, 0.0, 1.0], "mean_stress_in_the_plane_GPa": {"r²SCAN+rVV10": -9.1, "PBEsol": -8.1, "LDA": -9.4}, "energy_over_the_stress-free_cell_meV_per_formula_unit": {"r²SCAN+rVV10": 95.9, "PBEsol": 80.9, "LDA": 93.0}}, "what_explains_them_in_r²SCAN+rVV10": {"by_element": {"Sr": {"mean_bond_A": 2.678, "shortest_bond_A": 2.526, "coordination": 10.6, "largest_shift_A": 0.08, "mean_PBEsol_born_charge_along_a_b_c_e": [2.49, 2.49, 2.66]}, "Ti": {"mean_bond_A": 1.92, "shortest_bond_A": 1.867, "coordination": 5.6, "largest_shift_A": 0.14, "mean_PBEsol_born_charge_along_a_b_c_e": [7.17, 7.17, 5.65]}, "O": {"largest_shift_A": 0.27, "mean_PBEsol_born_charge_along_a_b_c_e": [-3.22, -3.22, -2.77]}}, "framework's_bonds": {"ideal": 24, "lost": 0, "new": 0}, "valence_edge": {"over_the_mean_potential_at_the_oxygen_cores_eV": 122.16, "elements'_shares": {"O": 0.96}}, "conduction_edge": {"over_the_mean_potential_at_the_oxygen_cores_eV": 124.83, "elements'_shares": {"Ti": 0.95}}}, "changes": {"from": "perovskite SrTiO₃, as a (001) film at 0% biaxial strain", "1000 over the static permittivity normal to the film": {"r²SCAN+rVV10": 25.5, "PBEsol": 23.6, "LDA": 19.2, "methods_agree_on_the_sign": "yes"}, "1000 over the mean static permittivity": {"r²SCAN+rVV10": 14.7, "PBEsol": 11.1, "LDA": 15.9, "methods_agree_on_the_sign": "yes"}, "the permittivity between fields of ±1 MV/cm normal to the film": {"r²SCAN+rVV10": -209.6, "PBEsol": -221.2, "LDA": -196.4, "methods_agree_on_the_sign": "yes"}, "the gap, in eV": {"r²SCAN+rVV10": 0.27, "PBEsol": 0.17, "LDA": 0.37, "HSE06": 0.32, "dielectric-dependent hybrid": 0.37, "methods_agree_on_the_sign": "yes"}}, "r²SCAN+rVV10_structure": {"cell_A": [[3.78, 3.78, 0.0], [3.78, -3.78, 0.0], [0.0, 0.0, -8.074]], "fractional_positions": {"Sr": "0.0000 0.0000 0.4952; 0.0000 0.0000 0.9952; 0.5000 0.5000 0.4952; 0.5000 0.5000 0.9952", "Ti": "0.0000 0.5000 0.7379; 0.0000 0.5000 0.2379; 0.5000 0.0000 0.7379; 0.5000 0.0000 0.2379", "O": "0.0000 0.5000 0.5067; 0.0000 0.5000 0.0067; 0.2142 0.2142 0.7551; 0.5000 0.0000 0.5067; 0.2858 0.2858 0.2551; 0.5000 0.0000 0.0067; 0.2858 0.7142 0.7551; 0.2142 0.7858 0.2551; 0.7142 0.2858 0.7551; 0.7858 0.7858 0.7551; 0.7858 0.2142 0.2551; 0.7142 0.7142 0.2551"}}, "notes_on_the_results": {"doubts": ["In r²SCAN+rVV10, PBEsol and the LDA the cell is polar, so its permittivity may be a frozen ferroelectric's, and far from that at room temperature."]}, "run_times": ["a search with the learned potential PET-MAD, 2 runs (20 atoms): 76 to 157 s each on 16 vCPUs (AMD EPYC).", "PBEsol relaxation in VASP, 6 runs (20 atoms): 125 to 316 s each on 16 vCPUs (AMD EPYC).", "PBEsol forces on displaced atoms in VASP, 3 runs (20 atoms): 1,127 to 1,289 s each on 16 vCPUs (AMD EPYC).", "r²SCAN+rVV10 relaxation in VASP, 3 runs (20 atoms): 293 to 1,237 s each on 16 vCPUs (AMD EPYC).", "PBEsol permittivity and Born charges by perturbation theory in VASP, 3 runs (20 atoms): 412 to 1,308 s each on 16 vCPUs (AMD EPYC).", "r²SCAN+rVV10 forces on displaced atoms in VASP, 6 runs (20 atoms): 517 to 845 s each on 16 vCPUs (AMD EPYC, Intel Xeon).", "r²SCAN+rVV10 relaxation under constant forces in VASP, 2 runs (20 atoms): 599 to 1,204 s each on 16 vCPUs (AMD EPYC).", "r²SCAN+rVV10 levels on a fine mesh in VASP (20 atoms): 316 s on 16 vCPUs (AMD EPYC).", "PBEsol relaxation under constant forces in VASP, 2 runs (20 atoms): 208 to 211 s each on 16 vCPUs (AMD EPYC).", "PBEsol levels on a fine mesh in VASP, 3 runs (20 atoms): 174 to 246 s each on 16 vCPUs (AMD EPYC).", "LDA relaxation in VASP, 2 runs (20 atoms): 366 to 856 s each on 16 vCPUs (AMD EPYC).", "LDA forces on displaced atoms in VASP, 4 runs (20 atoms): 134 to 334 s each on 16 vCPUs (AMD EPYC).", "LDA permittivity and Born charges by perturbation theory in VASP (20 atoms): 529 s on 16 vCPUs (Intel Xeon).", "LDA relaxation under constant forces in VASP, 2 runs (20 atoms): 163 to 171 s each on 16 vCPUs (AMD EPYC).", "LDA levels on a fine mesh in VASP (20 atoms): 242 s on 16 vCPUs (AMD EPYC).", "HSE06 single point in VASP, 2 runs (20 atoms): 371 to 477 s each on 32 vCPUs (AMD EPYC).", "dielectric-dependent hybrid single point in VASP (20 atoms): 231 s on 32 vCPUs (Intel Xeon)."]}